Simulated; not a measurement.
{"material": "amorphous Ge₃₅Sb₂₆Se₃₉", "nominal_atomic_percent": {"Ge": 35.0, "Sb": 26.0, "Se": 39.0}, "how_its_cells_were_made": "A learned potential (a NEP) cooled 6 melts of about 100 atoms (starting temperature 1200 K) at 0.7 K/ps, under 0.3 GPa, and another, PET-MAD, annealed them. VASP, in r²SCAN+rVV10 without spin, then relaxed each glass's atoms and volume at 0 K. The melts were cooled under a load, which was chosen to bring six trial glasses near their measured densities. So fast a quench leaves more disorder than a real glass has, and the composition may really crystallise or unmix.", "cell": "Number 1 of 6. One cell's values scatter about the glass's.", "atoms_in_the_cell": {"Ge": 35, "Sb": 26, "Se": 39}, "structure": {"method": "A learned potential's quench, last relaxed in r²SCAN+rVV10 by our DFT code.", "cubic_cell_side_angstrom": 14.041, "positions_angstrom": {"Ge": [[1.76, 6.71, 0.76], [13.14, 11.97, 13.55], [13.09, 10.98, 11.29], [9.76, 1.44, 3.48], [0.27, 5.87, 2.61], [6.7, 10.51, 4.94], [5.07, 8.63, 9.75], [0.45, 1.06, 6.03], [11.16, 7.67, 3.27], [4.44, 9.5, 2.19], [11.09, 9.17, 1.29], [3.8, 2.01, 13.25], [12.98, 10.4, 7.55], [1.03, 11.81, 7.37], [6.45, 7.28, 3.87], [9.05, 4.54, 1.25], [3.56, 5.0, 9.99], [7.87, 2.19, 10.28], [10.06, 11.36, 1.63], [13.88, 4.16, 4.39], [4.88, 5.55, 2.82], [4.54, 11.03, 9.18], [4.18, 5.65, 12.34], [6.28, 13.84, 4.06], [7.98, 11.59, 0.21], [5.56, 12.29, 0.26], [4.27, 0.28, 1.01], [8.07, 10.35, 7.2], [10.94, 5.34, 2.59], [11.07, 13.09, 0.15], [3.53, 1.44, 10.8], [11.41, 10.52, 5.61], [9.86, 6.17, 10.95], [5.5, 2.06, 9.39], [12.57, 13.89, 8.8]], "Sb": [[8.23, 9.73, 12.24], [7.16, 0.13, 6.59], [9.93, 8.31, 5.51], [5.7, 8.25, 12.35], [0.94, 13.81, 13.17], [12.04, 11.95, 3.43], [9.17, 13.2, 12.39], [11.85, 3.68, 9.16], [2.77, 8.14, 5.46], [11.33, 6.86, 7.57], [7.85, 1.67, 12.96], [11.38, 1.29, 10.73], [9.59, 8.43, 9.38], [8.99, 4.35, 9.13], [0.37, 7.76, 11.04], [3.42, 12.73, 11.08], [7.08, 7.08, 8.64], [11.35, 11.57, 9.32], [1.58, 3.08, 9.76], [13.57, 10.24, 1.55], [13.29, 2.08, 13.53], [6.61, 3.69, 4.61], [11.99, 0.88, 1.8], [2.25, 2.87, 6.96], [9.75, 7.62, 13.45], [1.73, 2.95, 0.67]], "Se": [[1.98, 13.77, 1.53], [12.07, 8.81, 11.64], [5.4, 8.48, 5.81], [0.98, 12.92, 5.22], [12.18, 5.35, 11.14], [7.73, 9.21, 3.13], [11.45, 4.01, 4.5], [0.4, 4.72, 6.64], [1.21, 10.2, 10.52], [13.59, 8.12, 7.92], [1.69, 5.03, 13.05], [0.69, 2.06, 3.83], [5.35, 3.82, 13.45], [9.31, 0.6, 9.19], [3.3, 11.08, 7.11], [3.84, 10.65, 0.05], [12.66, 5.27, 0.96], [9.77, 12.06, 6.57], [8.03, 5.83, 5.01], [9.75, 3.51, 13.24], [8.19, 2.51, 6.28], [1.26, 8.59, 13.48], [3.22, 5.72, 4.57], [13.45, 7.63, 4.0], [12.17, 1.0, 6.71], [0.91, 13.57, 9.02], [8.29, 13.47, 2.83], [4.95, 11.88, 3.91], [3.09, 7.26, 9.15], [4.8, 0.68, 7.54], [2.28, 9.59, 3.4], [6.83, 11.75, 8.81], [7.83, 2.81, 2.32], [4.69, 1.35, 3.14], [4.08, 7.13, 1.12], [5.21, 4.24, 8.41], [6.93, 6.18, 11.15], [7.76, 6.48, 0.77], [5.85, 13.03, 12.0]]}}, "density": {"method": "The volume that VASP's r²SCAN+rVV10 gave after the learned potential's quench.", "known_error": "It was about 4% under the measured density in 32 chalcogenide glasses and films.", "g_per_cm3": 5.27}, "thermal_conductivity": {"method": "Calculated by the harmonic theory of Allen and Feldman, in r²SCAN+rVV10 without spin, by our plane-wave PAW DFT code. That relaxed the cell's atoms again at its volume, to 0.003 eV/Å, and found its force constants by perturbation theory, at 300 eV and Γ. They were interpolated to 4×4×4 wavevectors, with the long-ranged forces of the Born charges. A mode's diffusivity sums its couplings to the others by the heat flux, and we gave that sum's delta function a Gaussian's standard deviation of 0.39 meV, which is four spacings of the lower half of the modes. The modes have Bose–Einstein statistics, and the structure is frozen at every temperature. Anharmonicity, the long free paths of sound waves, any electrons' heat and a film's interfaces are left out.", "known_error": "It usually reads low, and it failed its check on changes. For about 35 chalcogenide glasses and films at room temperature, it gave a median of about 0.75 of the measured value, and 0.6 to 1.15 for eight in ten. Most bulk selenides read about 0.7, as did Ge₂Sb₂Te₅, the best-measured film, while one laboratory's films and two Te-rich glasses mostly read high. It followed the changes among bulk Ge–Ga–Se glasses, but among like tellurides it did worse than assuming none. Other temperatures are unchecked, and many such glasses soften or crystallise below 600 K.", "at_300_k_w_per_m_k": 0.189, "along_x_y_and_z_at_300_k_w_per_m_k": [0.178, 0.222, 0.168], "by_temperature_w_per_m_k": {"100 K": 0.171, "150 K": 0.182, "200 K": 0.186, "250 K": 0.188, "300 K": 0.189, "400 K": 0.191, "500 K": 0.191, "600 K": 0.191}}, "dielectric_response": {"method": "Perturbation theory in r²SCAN+rVV10 by our DFT code, on one shifted k-point, with the ions' part from the harmonic modes at Γ. One soft mode can dominate that part in a cell.", "known_error": "These weren't checked against measurements, and defect levels in a quenched cell's gap can inflate them. In 99 chalcogenide cells the electronic constant was a median 6% above that of a method in VASP, and the static one 9%. In this cell, the program warned that the k-points may be too few for this response.", "electronic_dielectric_constant": 19.0, "static_dielectric_constant": 29.4, "mean_born_charges_e": {"Ge": 1.76, "Sb": 0.9, "Se": -2.18}}, "run_times": ["r²SCAN+rVV10 relaxation, perturbation theory with a field and Allen–Feldman sums in our DFT code (100 atoms): 1,017 s on 16 vCPUs (AMD EPYC)."]}